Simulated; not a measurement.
{"formula": "NaSi2BO6", "space_group": "C2/c", "property": "spin–orbit splittings at the band edges", "method": {"name": "r²SCAN with spin–orbit coupling", "program": "dft", "known_error": "In our tests on 11 semiconductors with no atom heavier than tellurium, r²SCAN's split-off energies were typically 5% under the measured ones (in Carrier and Wei, arXiv:cond-mat/0403409), while its gaps are usually too narrow, and its spin splittings have had only one test against measurement (Sakano et al., arXiv:1205.3005)."}, "notes": ["The bands, and so the gap, were made self-consistent with spin–orbit coupling, with no atom moved.", "The crystal has an inversion, which with time reversal keeps every level twofold, so no band's spins are split.", "Coordinates of k are in the reciprocal axes of the conventional cell.", "The remaining notes are on the crystal's structure and ground state.", "The gap in r²SCAN is typically 20 to 30% too narrow, by our tests."], "structure": {"cell": {"a": 9.687, "b": 9.811, "c": 5.401, "beta": 119.75}, "sites": [["Na", "4e", 0, 0.1261, 0.25], ["Si", "8f", 0.1952, 0.4148, 0.0894], ["B", "4e", 0, 0.8007, 0.25], ["O", "8f", 0.0873, 0.2791, 0.0127], ["O", "8f", 0.1142, 0.1107, 0.7202], ["O", "8f", 0.1577, 0.4919, 0.7969]], "relaxed_in": "r²SCAN", "starting_structure": "a calculated one from the Alexandria database"}, "values": {"r²SCAN_gap_without_the_coupling_eV": 5.91, "r²SCAN_gap_with_the_coupling_eV": 5.91, "valence_top_at": "zone-boundary point k = (0, 1, 0)", "conduction_bottom_at": "Γ", "valence_spin_splitting_meV": 0, "valence_spin_splitting_coefficient_α_eV_Å": 0, "conduction_spin_splitting_meV": 0, "conduction_spin_splitting_coefficient_α_eV_Å": 0}, "ground_state": {"method": "r²SCAN", "program": "dft", "energy_above_hull_meV_per_atom": 19, "magnetic_order": "none"}, "notes_on_the_results": {"notes": ["Without the coupling, neither edge is a threefold level that lies clear of the other bands, so no split-off energy is given."]}, "run_times": {"this_property": ["r²SCAN+SOC single point with band energies (20 atoms, 45 k-points, with a search for the band edges over many further k-points): 22 s on 16 vCPUs (Intel Xeon)."]}}